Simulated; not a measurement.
{"formula": "YSc3Se6", "space_group": "P2_1/m", "property": "point defect", "of": {"defect": "interstitial Y"}, "method": {"name": "HSE06 supercell at one k-point, with the atoms held where r²SCAN left them after a search in PBEsol, and corrected for its size", "program": "VASP 6.6.1, with our DFT code for the band gap and the permittivities, and pydefect 0.10.1 for the correction"}, "notes": ["Charges from +3 to +1 were calculated, in a supercell of 60 atoms whose images lie 11.4 Å apart. There, at one mean-value k-point, away from Γ, VASP relaxed six defect structures with PBEsol, and then, with r²SCAN, the best at each charge that the defect held. A relaxation stops, often at its first step in the second functional, once it is predicted to gain under 4 meV more in the first or 8 meV in the second, and that gain is counted. One that runs out of steps may have up to 50 meV left. The size correction (after Kumagai and Oba) uses a static permittivity of 18 to 22 by axis.", "Each charge's spin was chosen at a k-point that splits degenerate levels, and in PBEsol unless another came close there, so a higher one may be the true one. Only its likeliest places were calculated, so a lower one may have been missed. Only the nearest neighbours are listed, so longer bonds may be left out."], "caution": "Some of these results are doubtful; see the notes after them.", "values": {"host_band_gap_eV": 1.17, "stable_charges": null, "transition_levels": [{"charges": "+3/+2", "above_valence_band_eV": null, "below_conduction_band_eV": null}, {"charges": "+2/+1", "above_valence_band_eV": null, "below_conduction_band_eV": null}, {"charges": "+1/0", "above_valence_band_eV": null, "below_conduction_band_eV": null}]}, "structure": {"cell": {"a": 11.561, "b": 3.909, "c": 11.381, "beta": 112.37}, "sites": [["Y", "2e", 0.0491, 0.25, 0.2056], ["Sc", "2e", 0.1662, 0.25, 0.5957], ["Sc", "2e", 0.437, 0.25, 0.338], ["Sc", "2e", 0.7058, 0.25, 0.9802], ["Se", "2e", 0.1064, 0.25, 0.9684], ["Se", "2e", 0.3923, 0.25, 0.5616], ["Se", "2e", 0.4534, 0.25, 0.113], ["Se", "2e", 0.7418, 0.25, 0.757], ["Se", "2e", 0.7911, 0.25, 0.2385], ["Se", "2e", 0.9264, 0.25, 0.5878]], "relaxed_in": "r²SCAN", "starting_structure": "a calculated one from the Alexandria database"}, "ground_state": {"method": "r²SCAN", "program": "our DFT code", "energy_above_hull_meV_per_atom": 38, "magnetic_order": "none"}, "notes_on_the_results": {"notes": ["VASP then ran HSE06 on two of the defect's structures and on the perfect cell, with the atoms held. Those are the states that were stable in r²SCAN or might become so, and the hybrid hasn't tested any other charge. The valence-band top is the perfect cell's highest level, moved by r²SCAN's step from its k-point to the true top, and the gap of 1.2 eV is HSE06's by our DFT code.", "A carrier is widely spread in the hybrid. In so small a cell its exchange with itself and the size correction then make its level too deep, so that isn't settled.", "As the Fermi level rises through the gap, the defect's charge seems to go from +3 to +2, then +1, then 0. (+3/+2) isn't settled, and came out 0.87 eV above the valence-band top and 0.30 eV below the conduction-band bottom. (+2/+1) isn't settled: at a charge of +1, a further electron may well be held like the one before it, but this method can't show by how much. (+1/0) isn't settled: at a charge of +1, a further electron may well be held like the one before it, but this method can't show by how much. It isn't known whether the defect can turn negative.", "Counting from the valence-band top, the study from r²SCAN's energies, in the same gap, has (+3/+2) not settled; (+2/+1) not settled; (+1/0) not settled. Not all of that study's levels are settled.", "At a charge of +3, it has 6 Se at 2.67 to 2.94 Å. At a charge of +2, with one unpaired electron and 52% of the atoms' spin on four Sc and four Y, it has 6 Se at 2.66 to 2.93 Å.", "At a charge of +2 a carrier has a wide orbital, which in so small a cell gains up to 0.09 eV too much by exchange with itself, so it may be bound that much less.", "The remaining notes are on the crystal's structure and ground state.", "At its size, the gap in r²SCAN is typically 20 to 40% too narrow, by our tests, and can be under half the real one."], "on_the_method": {"known_error": "This sort of defect wasn't checked systematically, but donors' levels deeper than 0.1 eV were 0.3 eV from measured ones on average, and anion vacancies' 0.5 eV."}}, "run_times": {"this_property": ["Our DFT code, r²SCAN single point (20 atoms, 24 k-points): 44 s on 4 vCPUs (Intel Xeon).", "Our DFT code, HSE06 single point (20 atoms, 48 k-points): 3.9 min on 32 vCPUs (Intel Xeon).", "Our DFT code, r²SCAN single point with band energies (20 atoms, 48 k-points, bands at 4 k-points): 11 s on 16 vCPUs (AMD EPYC).", "Our DFT code, r²SCAN DFPT Γ-point phonons, permittivity and Born charges with their ground state (20 atoms, 90 k-points, further k-points of its own for the field's response): 5.5 min on 16 vCPUs (AMD EPYC).", "pydefect, finite-size charge corrections, 9 runs: 2 s each on 4 vCPUs, summing to 18 s.", "Its runs, timed or not, include those on the perfect crystal, and the semilocal search for the defect's structures."]}}